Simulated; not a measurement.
{"material": "amorphous Co₇₄Zr₁₁Al₁₀Si₅", "nominal_atomic_percent": {"Al": 10.0, "Co": 74.0, "Si": 5.0, "Zr": 11.0}, "how_its_cells_were_made": "The learned potential PET-OMat-S 1.0 cooled 4 melts of about 100 atoms (starting temperature 2000 to 2200 K) at 22 to 24 K/ps, with its pressure corrected to DFT's, to 45% of their starting temperature, and then to 300 K in a few ps. VASP, in r²SCAN at one k-point, with collinear spin from a ferromagnetic start, then relaxed each glass's atoms and volume at 0 K. So fast a quench leaves more disorder than a real glass has, and the composition may really crystallise or unmix.", "cell": "Number 4 of 4. One cell's values scatter about the glass's.", "atoms_in_the_cell": {"Al": 10, "Co": 74, "Si": 5, "Zr": 11}, "structure": {"method": "A learned potential's quench, relaxed in r²SCAN by VASP.", "cubic_cell_side_angstrom": 10.77, "positions_angstrom": {"Al": [[4.3, 6.74, 3.21], [8.63, 8.53, 9.81], [5.26, 6.0, 10.11], [0.03, 9.12, 5.88], [10.17, 6.11, 3.49], [6.5, 0.1, 0.35], [3.1, 1.94, 7.03], [7.33, 6.5, 6.44], [2.61, 10.12, 6.34], [9.42, 0.56, 6.25]], "Co": [[5.26, 1.35, 8.88], [8.46, 4.91, 4.79], [1.51, 0.28, 10.22], [4.91, 10.76, 6.81], [0.63, 10.14, 1.79], [9.79, 2.98, 0.62], [7.97, 6.21, 10.6], [10.18, 10.66, 4.0], [3.99, 0.5, 0.15], [8.86, 9.95, 2.19], [1.26, 1.43, 3.33], [8.6, 8.63, 7.1], [7.71, 2.14, 10.2], [1.72, 9.94, 4.13], [0.37, 2.97, 6.91], [8.95, 3.67, 2.86], [5.18, 7.39, 5.42], [0.55, 4.48, 9.96], [3.27, 4.48, 10.34], [0.25, 8.9, 10.27], [6.43, 4.33, 6.23], [0.28, 2.25, 9.53], [3.5, 2.67, 3.05], [10.39, 6.61, 10.1], [2.69, 8.53, 2.61], [3.08, 2.09, 9.52], [3.54, 6.99, 0.85], [0.16, 8.34, 3.39], [3.84, 8.43, 7.29], [8.99, 4.34, 6.98], [6.89, 5.15, 8.55], [2.62, 9.17, 0.2], [1.81, 2.96, 4.95], [2.86, 4.75, 4.09], [8.03, 5.86, 2.41], [1.52, 5.41, 0.93], [0.29, 5.37, 7.71], [3.31, 0.98, 4.64], [3.37, 10.71, 8.61], [6.8, 7.59, 8.65], [0.96, 0.92, 5.63], [4.25, 3.13, 5.34], [4.84, 6.31, 7.66], [9.01, 4.21, 9.45], [10.17, 10.11, 8.34], [6.76, 10.39, 2.9], [10.01, 1.54, 2.36], [8.2, 1.22, 3.91], [7.12, 2.96, 8.2], [0.7, 3.96, 2.9], [1.99, 3.67, 8.48], [0.39, 4.83, 5.34], [5.76, 1.25, 4.51], [7.92, 2.43, 5.87], [7.6, 1.82, 1.78], [3.6, 4.68, 1.86], [7.62, 4.12, 0.83], [1.06, 0.79, 7.9], [9.47, 7.79, 1.44], [9.89, 6.74, 6.0], [9.92, 5.2, 1.14], [4.55, 3.94, 8.19], [1.79, 6.37, 2.99], [6.54, 6.16, 4.06], [5.01, 1.06, 2.28], [5.79, 5.48, 1.63], [10.09, 2.62, 4.71], [0.02, 7.79, 8.01], [2.51, 4.67, 6.57], [2.86, 0.15, 2.19], [9.28, 2.05, 8.18], [4.66, 9.44, 1.55], [7.24, 10.5, 5.49], [8.93, 6.41, 8.31]], "Si": [[6.19, 8.83, 6.78], [1.06, 7.66, 1.15], [4.52, 5.31, 5.57], [1.78, 9.17, 8.57], [5.75, 2.08, 6.66]], "Zr": [[9.54, 0.37, 10.73], [4.7, 9.51, 4.32], [5.32, 2.96, 0.22], [6.68, 7.96, 1.42], [2.41, 6.57, 9.1], [8.18, 8.31, 4.34], [6.18, 3.61, 3.5], [4.84, 8.88, 9.59], [1.82, 2.49, 0.93], [2.26, 7.16, 5.56], [7.43, 0.07, 8.21]]}}, "density": {"method": "The volume that VASP's r²SCAN gave after the learned potential's quench.", "known_error": "Against 31 measured amorphous metals it was 3% high on average, and its root-mean-square error in a change was 9%.", "g_per_cm3": 7.68}}